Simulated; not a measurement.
{"formula": "BaCu2ZrS4", "space_group": "I222", "property": "large polarons", "method": {"name": "r²SCAN, by Fröhlich's model and Feynman's solution of it, from the band masses, the Born charges and the vibrations at Γ", "program": "dft", "known_error": "In our tests on six simple semiconductors and halides, the electrons' coupling lay within 20% of the value that follows from measurements in five (listed by Devreese, arXiv:cond-mat/0004497) and was half of it in CuCl (whose measured phonon we took from memory), and holes, edges of d or f bands and compounds of Pb, Bi or Po weren't tested."}, "notes": ["Masses are in electron masses, at the polar phonons' energy from each band edge, and α is the Fröhlich coupling. The model leaves out short-range forces, which can trap a carrier whatever its α.", "Here k is in the reciprocal vectors of the cell that is given.", "The remaining notes are on the crystal's structure and ground state.", "r²SCAN puts Cu's and Ag's filled d levels too high, so such a compound's gap is typically 0.6 to 1.1 eV too narrow, and can close."], "caution": "Some of these results are doubtful; see the notes after them.", "structure": {"cell": {"a": 6.176, "b": 7.505, "c": 8.335}, "sites": [["Ba", "2a", 0, 0, 0], ["Cu", "4j", 0, 0.5, 0.1497], ["Zr", "2c", 0, 0, 0.5], ["S", "8k", 0.2252, 0.1794, 0.3236]], "relaxed_in": "r²SCAN", "starting_structure": "a calculated one from the Alexandria database"}, "values": {"electron_frohlich_coupling": null, "electron_polaron_binding_meV": null, "electron_polaron_mass_m_e": null, "hole_frohlich_coupling": null, "hole_polaron_binding_meV": null, "hole_polaron_mass_m_e": null, "mean_longitudinal_polar_phonon_meV": null}, "ground_state": {"method": "r²SCAN", "program": "dft", "energy_above_hull_meV_per_atom": 93, "magnetic_order": "none"}, "notes_on_the_results": {"notes": ["A polar vibration is so soft that the coupling depends on small errors in the forces. The lowest polar one lies at 29 cm⁻¹, and its kinetic energy is 90% Cu. Adding (2.5 meV)² to the square of each vibration's energy changes the coupling by more than our limit of 8%.", "ε∞ is 6.23 and ε₀ is 13.4, and 1/ε∞ − 1/ε₀, as a mean over directions, is 0.0857. The longitudinal polar modes that screen most lie between 5 and 48 meV. One mean stands for them only roughly. Of all this, only ε∞ counts as a value.", "Electrons, at a point near k = (0.69, 0, 0): the conductivity mass is 0.64, and α uses ⟨√m⟩² = 0.65. Summed over the polar modes, α is 2.14, and with a mean phonon of 17 meV the length √(ħ/2mω) is 18.5 Å. The polaron is bound by 37.8 meV, and its mass is 0.97. None of these numbers for the electrons counts as a value, since they rest on that soft vibration, and since in r²SCAN another valley at a point near k = (0, 0.32, 0), or a flat stretch of the band, lies within 0.05 eV of their edge, and the model leaves that out.", "Holes, at the zone-boundary point k = (0, 0, 1): the conductivity mass is 0.65, and α uses ⟨√m⟩² = 0.70. Summed over the polar modes, α is 2.22, and with a mean phonon of 17 meV the length √(ħ/2mω) is 18.0 Å. The polaron is bound by 38.6 meV, and its mass is 1.0. By direction and band, the masses run from about 0.46 to 1.7 or more, so one mass stands for them only roughly. None of these numbers for the holes counts as a value, since they rest on that soft vibration.", "With so narrow a calculated gap, ε∞ and a light band's mass can be far off, and the polarons' values with them."]}, "run_times": {"this_property": ["r²SCAN DFPT Γ-point phonons, permittivity and Born charges with their ground state (8 atoms, 96 k-points, further k-points of its own for the field's response): 41 s on 16 vCPUs (Intel Xeon).", "r²SCAN DFPT Γ-point phonons with their ground state (8 atoms, 320 k-points): 2.1 min on 16 vCPUs (Intel Xeon).", "r²SCAN single point with band energies, 6 runs (8 atoms, 45 k-points): from 7 s (bands at 1 k-point) to 27 s (bands at 99 k-points) on 4 vCPUs (Intel Xeon), summing to 88 s.", "Together these used 51 vCPU-minutes."]}}